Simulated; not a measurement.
{"material": "amorphous In₉₂W₈ oxide", "family": "amorphous oxide semiconductors", "design": {"base": "In", "second": "W", "second_percent": 8, "third": null, "third_percent": 0, "fourth": null, "fourth_percent": 0}, "nominal_atomic_percent": {"In": 35.11, "O": 61.83, "W": 3.05}, "method": "One cell of this glass, which learned potentials quenched from the melt and DFT then relaxed. One cell's values scatter about the glass's. Springs kept the hot anions from pairing. So fast a quench leaves more disorder than a real glass has, and the composition may really crystallise or unmix. VASP then calculated the cells in r²SCAN+rVV10 at one k-point, without spin. A cell counts as relaxed if no force is over 0.15 eV/Å. A learned potential proposes how the ions follow a strain or a field, and directions in which it slides are pinned. That can leave one cell's modulus a fifth too high. The moduli are Voigt's averages, an upper bound. Neighbours are counted within 1.32 times the cation's usual distance to its three nearest anions, and their means are over the cations. The mean bond length averages each kind of bond's median. The formation energy is from the elements' crystals and molecules, whose runs had their own cutoff and k-meshes, with no correction. The electrons' responses are plain r²SCAN's. ε∞ is from our DFT code, by perturbation theory on a 3×3×3 mesh, with the cells as VASP had relaxed them. The ions' part of κ is VASP's, with Born charges from a finite field at one k-point. The spectrum is VASP's, of independent electrons on a 3×3×3 mesh, with the empty bands raised by HSE06's shift. Tauc's line is fitted where α is 30,000 to 200,000 per cm, and no gap is given where it ends well below the cells' lowest transitions. The index is at 633 nm, from our DFT code's ε∞, with that spectrum's dispersion.", "check_against_measurements": {"summary": "Against measurements on dense films and bulk glasses of oxides and oxynitrides, this method's mean error, and its root-mean-square error in a change, were: density 1% low and 5% (45 cases); Young's modulus 18% low and 21% (29 cases); index 1% high and 3% (34 cases); dielectric constant κ 3% low and 37% (76 cases); Tauc gap 13% low and 23% (31 cases, and 1 with no value). Over amorphous materials of all sorts, they were 1% high and 2% for 50 bond lengths, and 1% high and 13% for 53 coordination numbers. No formation energy or thermal conductivity was compared. Those cases had ε∞ from VASP's finite field at one k-point, so the index and κ with our DFT code's ε∞ haven't been compared with measurements.", "properties": {"density": {"bar": "met", "least_change_taken_as_resolved": "12%"}, "Young's modulus": {"bar": "missed, with an error in a change of 21% (23% among films), against a bar of 11% and 64% for predicting no change", "least_change_taken_as_resolved": "26%"}, "refractive index": {"bar": "missed, with an error in a change of 4.1% among films, against a bar of 3.5% and 19% for predicting no change", "least_change_taken_as_resolved": "7%"}, "dielectric constant κ": {"bar": "missed, with an error in a change of 37% (45% among films), against a bar of 15% and 90% for predicting no change", "least_change_taken_as_resolved": "57%"}, "mean bond length": {"bar": "missed, with an error in a change of 2.7% among films, against a bar of 2% and 22% for predicting no change", "least_change_taken_as_resolved": "4%"}, "mean coordination number": {"bar": "missed, with an error in a change of 13% (15% among films), against a bar of 10% and 69% for predicting no change", "least_change_taken_as_resolved": "17%"}}}, "atoms_in_the_cell": {"In": 36, "O": 63, "W": 3}, "density_g_per_cm3": 7.08, "youngs_modulus_gpa": 98.723, "mean_coordination": 5.718, "mean_bond_length_angstrom": 2.142, "formation_energy_ev_per_atom": -1.856, "static_dielectric_constant": 15.898, "refractive_index": 2.189, "bulk_modulus_gpa": 113.706, "shear_modulus_gpa": 36.421, "electronic_dielectric_constant": 4.523, "hse06_gap_between_levels_at_gamma_ev": 2.44, "failures": [], "structure_from_the_learned_potential": {"cubic_cell_side_angstrom": 11.038, "positions_angstrom": {"In": [[10.953, 1.255, 1.756], [8.276, 6.049, 8.575], [8.77, 9.586, 7.19], [9.049, 1.539, 5.138], [2.108, 6.477, 10.373], [8.668, 10.093, 2.174], [2.189, 0.445, 10.547], [10.537, 8.428, 10.228], [5.424, 7.529, 6.535], [4.766, 5.592, 3.741], [10.883, 7.017, 7.013], [1.435, 1.109, 6.465], [9.621, 4.249, 3.331], [5.063, 8.413, 10.042], [4.586, 2.214, 6.333], [7.496, 2.114, 8.62], [5.168, 0.417, 0.726], [4.748, 10.706, 8.113], [2.867, 3.557, 1.304], [10.472, 1.007, 9.309], [5.414, 8.561, 2.479], [2.763, 0.699, 3.028], [2.38, 8.826, 1.657], [2.018, 9.187, 8.128], [7.713, 10.208, 10.318], [1.494, 3.83, 4.285], [10.625, 4.055, 10.734], [2.794, 7.926, 4.768], [10.835, 7.019, 2.416], [2.801, 4.886, 7.018], [7.199, 4.654, 6.014], [5.919, 10.404, 5.044], [10.983, 9.732, 4.608], [10.291, 3.894, 7.072], [8.062, 2.283, 0.654], [8.129, 7.704, 4.44]], "O": [[5.582, 3.635, 5.201], [6.334, 5.983, 7.616], [7.088, 8.962, 6.138], [10.16, 5.061, 8.914], [4.431, 3.788, 7.802], [0.855, 5.238, 6.454], [9.156, 2.634, 9.881], [5.685, 3.969, 2.63], [8.911, 8.867, 0.391], [0.317, 5.348, 3.478], [3.127, 4.48, 3.146], [4.079, 8.6, 7.966], [4.023, 10.181, 2.315], [0.232, 2.172, 7.764], [0.685, 1.908, 10.782], [10.558, 3.087, 4.967], [1.578, 0.102, 4.678], [8.351, 2.911, 6.822], [9.007, 5.635, 6.54], [10.064, 10.99, 6.157], [6.492, 6.355, 4.829], [6.979, 1.122, 4.827], [1.289, 8.403, 3.437], [6.758, 4.074, 9.23], [4.556, 1.682, 3.79], [3.733, 6.215, 5.651], [5.323, 6.326, 10.181], [7.483, 4.359, 0.886], [1.518, 4.709, 0.208], [8.707, 0.084, 8.651], [6.436, 9.435, 8.859], [0.982, 7.5, 8.885], [7.734, 6.716, 10.445], [6.513, 6.851, 1.877], [9.188, 0.458, 0.682], [6.119, 9.525, 0.657], [0.794, 7.69, 0.706], [0.547, 10.197, 9.612], [3.301, 5.7, 8.841], [2.453, 0.218, 8.086], [6.681, 1.46, 2.097], [3.783, 7.289, 2.814], [4.041, 10.638, 10.131], [1.428, 10.75, 1.466], [9.843, 0.398, 3.409], [4.27, 0.164, 6.06], [6.733, 1.138, 10.484], [4.355, 3.86, 10.732], [9.742, 8.253, 5.727], [2.549, 2.925, 5.93], [9.843, 3.108, 1.577], [1.357, 8.497, 6.253], [5.875, 1.344, 7.723], [4.721, 8.698, 4.873], [7.919, 3.29, 4.026], [3.465, 1.575, 1.026], [3.28, 8.071, 10.982], [9.816, 5.86, 0.775], [1.479, 2.389, 2.695], [8.724, 6.162, 2.973], [9.386, 7.963, 8.445], [9.716, 8.625, 3.181], [7.084, 9.425, 3.422]], "W": [[6.159, 2.519, 3.543], [5.043, 4.756, 9.372], [7.922, 6.044, 1.05]]}}, "structure_relaxed_by_dft": {"cubic_cell_side_angstrom": 11.011, "positions_angstrom": {"In": [[10.933, 1.261, 1.752], [8.238, 6.045, 8.567], [8.722, 9.568, 7.188], [9.038, 1.537, 5.134], [2.118, 6.459, 10.342], [8.634, 10.092, 2.187], [2.2, 0.446, 10.52], [10.517, 8.405, 10.214], [5.387, 7.503, 6.511], [4.773, 5.578, 3.684], [10.859, 7.007, 7.01], [1.429, 1.106, 6.459], [9.594, 4.254, 3.331], [5.079, 8.371, 10.019], [4.574, 2.193, 6.296], [7.491, 2.105, 8.591], [5.168, 0.399, 0.734], [4.758, 10.683, 8.105], [2.866, 3.531, 1.29], [10.461, 1.016, 9.294], [5.393, 8.535, 2.481], [2.755, 0.696, 3.028], [2.378, 8.799, 1.65], [2.027, 9.167, 8.121], [7.718, 10.174, 10.304], [1.489, 3.841, 4.269], [10.599, 4.061, 10.712], [2.765, 7.891, 4.753], [10.798, 7.028, 2.41], [2.802, 4.859, 6.981], [7.166, 4.642, 6.007], [5.88, 10.38, 5.022], [10.957, 9.714, 4.612], [10.27, 3.898, 7.054], [8.044, 2.284, 0.649], [8.105, 7.687, 4.45]], "O": [[5.56, 3.628, 5.164], [6.294, 5.97, 7.612], [7.048, 8.937, 6.125], [10.13, 5.071, 8.894], [4.441, 3.765, 7.769], [0.855, 5.236, 6.432], [9.145, 2.644, 9.857], [5.652, 3.91, 2.573], [8.907, 8.837, 0.432], [0.315, 5.36, 3.468], [3.125, 4.471, 3.125], [4.08, 8.578, 7.949], [4.026, 10.161, 2.31], [0.241, 2.187, 7.753], [0.706, 1.92, 10.766], [10.536, 3.09, 4.957], [1.574, 0.101, 4.671], [8.335, 2.91, 6.796], [8.976, 5.634, 6.51], [10.05, 10.973, 6.164], [6.467, 6.335, 4.817], [6.965, 1.117, 4.836], [1.271, 8.398, 3.428], [6.77, 4.07, 9.192], [4.555, 1.638, 3.805], [3.717, 6.19, 5.614], [5.288, 6.286, 10.186], [7.469, 4.36, 0.855], [1.521, 4.694, 0.205], [8.693, 0.095, 8.638], [6.455, 9.403, 8.833], [0.982, 7.476, 8.86], [7.679, 6.755, 10.425], [6.441, 6.785, 1.908], [9.18, 0.458, 0.665], [6.13, 9.479, 0.663], [0.799, 7.66, 0.701], [0.542, 10.173, 9.593], [3.301, 5.681, 8.8], [2.451, 0.241, 8.101], [6.698, 1.399, 2.106], [3.74, 7.269, 2.776], [4.057, 10.605, 10.114], [1.425, 10.721, 1.461], [9.811, 0.418, 3.407], [4.238, 0.136, 6.063], [6.716, 1.136, 10.455], [4.346, 3.79, 10.674], [9.711, 8.245, 5.737], [2.541, 2.913, 5.904], [9.819, 3.108, 1.582], [1.353, 8.497, 6.243], [5.882, 1.333, 7.678], [4.693, 8.667, 4.834], [7.889, 3.288, 4.004], [3.47, 1.56, 1.027], [3.265, 8.082, 10.921], [9.778, 5.859, 0.764], [1.477, 2.39, 2.692], [8.685, 6.161, 2.966], [9.351, 7.954, 8.445], [9.678, 8.622, 3.193], [7.058, 9.411, 3.422]], "W": [[6.157, 2.492, 3.528], [5.036, 4.726, 9.336], [7.888, 6.051, 1.049]]}}, "run_times": ["melt and quench on the learned potential PET-MAD-S 1.6, 4 runs (97 to 102 atoms): 2,312 to 2,880 s each on 16 vCPUs (AMD EPYC, Intel Xeon).", "melt and quench on the learned potential PET-MAD-S 1.6, 2 runs (97 atoms): 5,518 to 7,030 s each on 4 vCPUs (AMD EPYC, Intel Xeon).", "r²SCAN response to a field in our DFT code, 4 runs (97 to 102 atoms): 29 to 45 s each on one H100."]}